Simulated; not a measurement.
{"formula": "InGa2N3", "space_group": "Cmc2_1", "property": "self-trapping of a carrier as a small polaron", "of": {"carrier": "hole"}, "method": {"name": "r²SCAN supercell at one k-point, searched from several distortions in PBEsol, with the carrier's self-interaction avoided by taking its energy from an orbital of the distorted, neutral cell and its forces from a run with a twentieth of it", "program": "VASP 6.6.1, with our DFT code for the permittivities", "known_error": "In 34 cases in oxides and halides, of which only three were free holes, it agreed with measurement on whether a carrier traps itself."}, "notes": ["A starting distortion around a single atom was calculated for N, and for no other element.", "The remaining notes are on the crystal's structure and ground state.", "The gap in r²SCAN is typically 20 to 30% too narrow, by our tests."], "structure": {"cell": {"a": 9.919, "b": 5.72, "c": 5.335}, "sites": [["In", "4a", 0, 0.1751, 0], ["Ga", "8b", 0.1705, 0.3366, 0.4968], ["N", "4a", 0, 0.1926, 0.5935], ["N", "8b", 0.1804, 0.3467, 0.1304]], "relaxed_in": "r²SCAN", "starting_structure": "a calculated one from the Materials Project"}, "values": {"trapping_energy_eV": 0.0}, "ground_state": {"method": "r²SCAN", "program": "our DFT code", "energy_above_hull_meV_per_atom": 12, "magnetic_order": "none"}, "notes_on_the_results": {"notes": ["The supercell has 72 atoms, and its images lie 9.9 Å apart. In that cell, at one mean-value k-point, away from Γ, VASP relaxed two starting distortions with PBEsol, in which none bound the hole, and then the likeliest of them with r²SCAN. In r²SCAN, at that k-point, the undistorted cell's highest filled orbital is 77% on N, 17% on Ga and 6% on In, counting only what lies within spheres about the atoms.", "No self-trapped hole was found. From the likeliest starting structure it spread too far to count as localised in both functionals, even when the forces that it exerts on the atoms were artificially increased. So the trapping energy is given as 0. A large polaron, wider than the cell, isn't ruled out."]}, "run_times": {"this_property": ["Our DFT code, r²SCAN single point (12 atoms, 72 k-points): 5 s on 4 vCPUs (Intel Xeon 6975P-C).", "Our DFT code, r²SCAN DFPT Γ-point phonons, permittivity and Born charges with their ground state (12 atoms, 144 k-points, 576-point k-mesh for the density and further k-points of its own for the field's response): 6.2 min on 4 vCPUs (AMD EPYC).", "pydefect, finite-size charge corrections, 3 runs: 4 to 6 s each on 4 vCPUs (Intel Xeon), summing to 16 s."]}}